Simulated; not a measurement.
{"formula": "Sc2Ru5GeB2", "space_group": "P4/mbm", "property": "electric field gradients and quadrupole couplings", "method": {"name": "r²SCAN", "program": "dft", "known_error": "In our tests on 74 crystals, 83 quadrupole couplings of various elements lay typically 10% from the measured ones, and within 25% four times in five, though small ones can be far off."}, "notes": ["The gradients are for atoms at rest. Vzz is the tensor's principal value of largest size. A coupling is the size of eQVzz/h, for the isotope's tabulated quadrupole moment Q (Stone, IAEA, INDC(NDS)-0833, 2021). A site's number counts its element's sites in the structure's order."], "caution": "Some of these results are doubtful; see the notes after them.", "values": {"sites": {"Sc": {"Vzz_1e21_V_per_m2": -2.9, "asymmetry": 0.61, "isotope": "45Sc", "quadrupole_coupling_size_MHz": 15.4, "highest_NQR_line_MHz": 3.18}, "Ru1": {"Vzz_1e21_V_per_m2": 7.82, "asymmetry": 0.62, "isotope": "101Ru", "quadrupole_coupling_size_MHz": 87.0, "highest_NQR_line_MHz": 24.5}, "Ru2": {"Vzz_1e21_V_per_m2": -2.1, "asymmetry": 0.52, "isotope": "101Ru", "quadrupole_coupling_size_MHz": 23.3, "highest_NQR_line_MHz": 6.67}, "Ge": {"Vzz_1e21_V_per_m2": 7.74, "asymmetry": 0.0, "isotope": "73Ge", "quadrupole_coupling_size_MHz": 36.7, "highest_NQR_line_MHz": 6.11}, "B": {"Vzz_1e21_V_per_m2": -0.08, "asymmetry": 0.85, "Vzz_axis": "at right angles to c", "isotope": "11B", "quadrupole_coupling_size_MHz": 0.08, "highest_NQR_line_MHz": 0.044}}}, "structure": {"cell": {"a": 9.3, "c": 3.011}, "sites": [["Sc", "4g", 0.1742, 0.6742, 0], ["Ru", "2c", 0, 0.5, 0.5], ["Ru", "8j", 0.0708, 0.2132, 0.5], ["Ge", "2a", 0, 0, 0], ["B", "4g", 0.3758, 0.8758, 0]], "relaxed_in": "r²SCAN", "starting_structure": "a calculated one from the Alexandria database"}, "ground_state": {"method": "r²SCAN", "program": "dft", "energy_above_hull_meV_per_atom": 0, "magnetic_order": "none"}, "notes_on_the_results": {"notes": ["By Löwdin's projections, B's p orbital along the axis of Vzz holds 0.89 electrons, and the two across it 0.86 each on average. These counts move charge from anions to cations, so they compare only between sites with like neighbours, and to about 0.03 electron. In our tests an imbalance of under 0.2 electron followed the gradient poorly.", "At Sc, Ru1, Ru2 and Ge, a coarser mesh of k-points may change the gradient by up to a quarter, or by 0.04 × 10²¹ V/m² where it is small.", "Where the asymmetry is near 1, Vzz's sign and axis say little."]}, "run_times": {"this_property": ["r²SCAN single point with electric field gradients, 2 runs (20 atoms): 11 s (700 k-points) and 13 s (352 k-points) on 16 vCPUs (AMD EPYC).", "r²SCAN single point (20 atoms, 352 k-points): 13 s on 16 vCPUs (AMD EPYC).", "Together these used 9.9 vCPU-minutes."]}}